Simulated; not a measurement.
{"formula": "MgCdO2", "space_group": "R3m", "property": "point defect", "of": {"defect": "interstitial O"}, "method": {"name": "r²SCAN supercell at one k-point, searched from several starting structures in PBEsol, corrected for its size, and set against HSE06's band edges", "program": "VASP 6.6.1, with our DFT code for the band edges and the permittivity, and pydefect 0.10.1 for the correction"}, "notes": ["Charges from 0 to −2 were calculated, in a supercell of 64 atoms whose images lie 9.6 Å apart. There, at one mean-value k-point, away from Γ, VASP relaxed nine defect structures with PBEsol, and then, with r²SCAN, the best at each charge that the defect held. A relaxation stops, often at its first step in the second functional, once it is predicted to gain under 4 meV more in the first or 8 meV in the second, and that gain is counted. One that runs out of steps may have up to 50 meV left. The size correction (after Kumagai and Oba) uses a static permittivity of 7.1 to 8.0 by axis.", "Only its likeliest places were calculated, so a lower one may have been missed. Only the nearest neighbours are listed, so longer bonds may be left out.", "The remaining notes are on the crystal's structure and ground state.", "The gap of an oxide of Zn, Cd, In or tetravalent Sn in r²SCAN is often half the real one."], "caution": "Some of these results are doubtful; see the notes after them.", "values": {"host_band_gap_eV": 2.17, "stable_charges": [0], "further_charges_may_be_stable": true, "transition_levels": [], "formation_energy_with_fermi_level_at_valence_band_top_eV": {"0": 2.04, "-1": 4.73, "-2": 7.32}, "formation_energy_with_fermi_level_in_mid_gap_eV": 2.04, "growth_for_these_energies": {"favours_the_defect": "most", "chemical_potentials_from_elements_at_0_K_eV": {"O": -1.1}, "in_equilibrium_with": ["the phases into which the crystal would decompose, in its place", "O₂ gas at 1000 K and 1 bar"]}, "opposite_growth": {"chemical_potentials_from_elements_at_0_K_eV": {"O": -2.51}, "in_equilibrium_with": ["the phases into which the crystal would decompose, in its place", "elemental Cd", "solid CdO from the Materials Project"], "adds_to_formation_energy_eV": 1.41}}, "structure": {"cell": {"a": 3.37, "c": 17.02}, "sites": [["Mg", "3a", 0, 0, 0], ["Cd", "3a", 0, 0, 0.4965], ["O", "3a", 0, 0, 0.3676], ["O", "3a", 0, 0, 0.8858]], "relaxed_in": "r²SCAN", "starting_structure": "a calculated one from the Alexandria database"}, "ground_state": {"method": "r²SCAN", "program": "our DFT code", "energy_above_hull_meV_per_atom": 153, "magnetic_order": "none"}, "notes_on_the_results": {"notes": ["Aligned by the mean electrostatic potential, HSE06's valence-band top lies 0.71 eV below r²SCAN's, and its conduction-band bottom 0.26 eV above r²SCAN's, whose gap is 1.20 eV with the supercell's settings. Unless it is said below, a deep level stays put while those edges move, so its depth changes by that edge's shift.", "The defect is neutral at every Fermi level, with no level in the gap.", "At a charge of 0, it has 1 O at 1.54 Å, and one O atom has moved 0.9 Å away from it.", "These energies put the crystal 153 meV per atom above its competing phases of other formulas, so it is taken as level with them, which narrows the chemical potentials' range or fixes them. From its element at 0 K, whatever else that would form, it costs 1.10 eV less.", "No run was made at a positive charge, since the search stops where PBEsol shows no level of the defect's own for more holes, so such a state isn't ruled out.", "O₂ is taken as no richer than at 1000 K and 1 bar, and all else is at 0 K. No growth is in equilibrium with so unstable a crystal. Its own atoms' chemical potentials are on average 0.15 eV higher than those that are used, and one element's may be many times that, which would shift the formation energies, but not the levels.", "The remaining notes are on the crystal's structure and ground state.", "Another structure of this formula, one from OQMD in space group R-3m, lies 95 meV per atom below the crystal."], "on_the_method": {"known_error": "This sort of defect wasn't checked systematically, but donors' levels deeper than 0.1 eV were 0.4 eV from measured ones on average, and anion vacancies' 0.6 eV; formation energies were 0.5 eV off for Schottky and Frenkel pairs, nearly all in halides, and a like calculation of neutral oxygen vacancies was 0.8 eV off."}}, "run_times": {"this_property": ["Our DFT code, r²SCAN single point (4 atoms, 196 k-points): 5 s on 4 vCPUs (Intel Xeon).", "Our DFT code, HSE06 single point (4 atoms, 256 k-points): 11 s on 16 vCPUs (Intel Xeon).", "Our DFT code, r²SCAN single point with band energies (4 atoms, 432 k-points, bands at 4 k-points): 5 s on 4 vCPUs (Intel Xeon).", "Our DFT code, r²SCAN DFPT Γ-point phonons, permittivity and Born charges with their ground state (4 atoms, 500 k-points, further k-points of its own for the field's response): 18 s on 16 vCPUs (Intel Xeon).", "pydefect, finite-size charge corrections, 6 runs: 2 to 3 s each on 4 vCPUs (AMD EPYC), summing to 15 s.", "Its runs, timed or not, include those on the perfect crystal, and any on an element, but not those behind its hull of competing phases."]}}